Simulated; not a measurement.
{"formula": "Rb2AgZnF6", "space_group": "I4/mmm", "property": "band gap", "method": {"name": "HSE06, without phonons or spin–orbit coupling", "program": "dft", "known_error": "We have no test on such magnets, and in our tests on 44 magnetic insulators of 3d metals HSE06 missed the measured gap by 0.7 eV on average."}, "notes": ["Whether the gap is direct is judged in the zone of the magnetic cell, which is twice as large as the crystal's primitive cell and folds its bands.", "The remaining notes are on the crystal's structure and ground state.", "r²SCAN can choose the wrong magnetic order, or give one to a crystal that really has none."], "structure": {"cell": {"a": 5.911, "c": 8.837}, "sites": [["Rb", "4d", 0, 0.5, 0.25], ["Ag", "2a", 0, 0, 0], ["Zn", "2b", 0, 0, 0.5], ["F", "4e", 0, 0, 0.2806], ["F", "8h", 0.2536, 0.2536, 0]], "relaxed_in": "r²SCAN", "starting_structure": "a calculated one from the Alexandria database"}, "values": {"band_gap_eV": 2.16, "gap_type": "indirect", "least_direct_gap_eV": 2.33, "sizes_of_the_largest_moments_within_atomic_spheres_μB": {"Ag": 0.61}}, "ground_state": {"method": "r²SCAN", "program": "dft", "energy_above_hull_meV_per_atom": 11, "band_gap_eV": 0.57, "magnetic_order": "antiferromagnetic"}, "run_times": {"this_property": ["HSE06 single point with band energies (20 atoms, 24 k-points, bands at 7 k-points, spin-polarised): 78 s on 16 vCPUs (Intel Xeon)."]}}